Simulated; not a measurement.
{"formula": "NaGaSiO4", "space_group": "P6_3", "property": "spin–orbit splittings at the band edges", "method": {"name": "r²SCAN with spin–orbit coupling", "program": "dft", "known_error": "In our tests on 11 semiconductors with no atom heavier than tellurium, r²SCAN's split-off energies were typically 5% under the measured ones (in Carrier and Wei, arXiv:cond-mat/0403409), while its gaps are usually too narrow, and its spin splittings have had only one test against measurement (Sakano et al., arXiv:1205.3005)."}, "notes": ["The bands, and so the gap, were made self-consistent with spin–orbit coupling, with no atom moved.", "The remaining notes are on the crystal's structure and ground state.", "The gap in r²SCAN is typically 20 to 30% too narrow, by our tests."], "structure": {"cell": {"a": 8.723, "c": 8.241}, "sites": [["Na", "2a", 0, 0, 0], ["Na", "2b", "1/3", "2/3", 0.0095], ["Na", "2b", "1/3", "2/3", 0.5866], ["Ga", "6c", 0.0288, 0.343, 0.3234], ["Si", "6c", 0.0257, 0.342, 0.7085], ["O", "6c", 0.0881, 0.5345, 0.7914], ["O", "6c", 0.1048, 0.2376, 0.8111], ["O", "6c", 0.1171, 0.3811, 0.5296], ["O", "6c", 0.1885, 0.7785, 0.1921]], "relaxed_in": "r²SCAN", "starting_structure": "a calculated one from the Materials Project"}, "values": {"r²SCAN_gap_without_the_coupling_eV": 4.69, "r²SCAN_gap_with_the_coupling_eV": 4.69, "valence_top_at": "Γ", "conduction_bottom_at": "Γ", "valence_spin_splitting_meV": 0, "valence_spin_splitting_coefficient_α_eV_Å": "under 0.05", "conduction_spin_splitting_meV": 0, "conduction_spin_splitting_coefficient_α_eV_Å": "under 0.05"}, "ground_state": {"method": "r²SCAN", "program": "dft", "energy_above_hull_meV_per_atom": 0, "magnetic_order": "none"}, "notes_on_the_results": {"notes": ["Without the coupling, neither edge is a threefold level that lies clear of the other bands, so no split-off energy is given.", "Spins at the valence edge: the band's two branches lie within 1 meV of each other. Near Γ they have no splitting that is linear in k, or one with a coefficient under 0.05 eV Å.", "Spins at the conduction edge: the band's two branches lie within 1 meV of each other. Near Γ they have no splitting that is linear in k, or one with a coefficient under 0.05 eV Å."]}, "run_times": {"this_property": ["r²SCAN+SOC single point with band energies (42 atoms, 3×3×3 k-mesh, with a search for the band edges over many further k-points): 1.8 min on 16 vCPUs (AMD EPYC)."]}}